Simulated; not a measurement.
{"formula": "Co2O(PO4)", "space_group": "I4_1/amd", "property": "surface energy and work function", "of": {"face": "(1 0 3)", "terminations": ["O, with Co at 0.23 Å and O at 0.63 Å beneath it as cut", "O, with O at 0.63 Å beneath it as cut"]}, "method": {"name": "r²SCAN on a slab", "program": "dft", "known_error": "In our r²SCAN tests on four faces of Fe and Ni, work functions were 0.25 to 1.0 eV too low, and Fe's mean surface energy matched measurement; other magnets' are untested."}, "notes": ["The slab was started in the crystal's magnetic order, and no other was tried at the face.", "The surface stress is rough: in our test on one face of a metal, it went from 0.8 to 1.9 N/m with the mesh and the thickness.", "The moments are sizes, for each element's outermost atoms, however deep those lie. Each is within a sphere whose radius is about 0.4 of its atom's shortest bond, so a change in that bond at the face changes the value by that alone.", "The cut isn't flat, but goes round some atoms.", "The cut breaks 16.8 Co–O (2.01 to 2.03 Å) bonds per nm², for the two new faces together.", "The slab's two sides differ, so its energy and stress are their means, and any pair of numbers is in the order of the terminations.", "The slab's atoms weren't shaken in DFT, so any distortion that orders the orbitals at the face may have been missed. In our tests with a U on six faces whose ions have a choice of orbitals, shaking lowered two surface energies, by 12 and 23%.", "The slab is bare and stoichiometric. A learned potential (PET-OMat) chose its cut and starting positions, from which r²SCAN relaxed it, with its middle held. A reconstruction may have been missed, and no other thickness was tried.", "The remaining notes are on the crystal's structure and ground state.", "Without a U, r²SCAN can turn an insulating oxide or halide with moments into a metal.", "r²SCAN can give a metal moments that are too large, or that the real one lacks, and can choose the wrong order."], "caution": "Some of these results are doubtful; see the notes after them.", "values": {"mean_surface_energy_J_per_m2": 1.11, "work_function_eV": [6.25, 7.88], "mean_tensile_surface_stress_averaged_over_directions_N_per_m": 1.8, "outer_atoms_move_out_from_slab_middle_A": [{"O": 0.1}, {"O": 0.04}], "moment_within_spheres_of_topmost_atoms_μB": [{"Co": 2.26}, {"Co": {"least": 1.81, "greatest": 2.78}}], "their_moment_within_spheres_in_the_crystal_μB": [{"Co": 2.68}, {"Co": 2.68}]}, "structure": {"origin_choice": 2, "cell": {"a": 5.334, "c": 12.06}, "sites": [["Co", "8c", 0, 0, 0], ["P", "4b", 0, 0.25, 0.375], ["O", "4a", 0, 0.75, 0.125], ["O", "16h", 0, 0.0077, 0.3066]], "relaxed_in": "r²SCAN", "starting_structure": "a calculated one from the Materials Project", "slab": {"atoms": 64, "thickness_A": 12.8, "surface_cell": {"a": 5.33, "b": 10.37, "gamma": 104.9}}}, "ground_state": {"method": "r²SCAN", "program": "dft", "energy_above_hull_meV_per_atom": 27, "magnetic_order": "antiferromagnetic"}, "notes_on_the_results": {"notes": ["The crystal itself has a stress across the face that comes to 1.0 N/m, so the surface stress may be off by about as much.", "In r²SCAN+U (U = 2.3 eV on Co) the crystal is a metal. Here it's relaxed and cut without the U, which our slabs keep only for closed shells, or for magnets with a clear gap. The slab's d or f electrons may still have settled in other orbitals than the crystal's, which isn't checked directly.", "Another cut of this face gives 1.09 J/m², as the mean of its two sides.", "The remaining notes are on the crystal's structure and ground state.", "Learned potentials relaxed some other structures of this formula and put them higher, and DFT didn't calculate them, so one may still be lower."]}, "run_times": {"this_property": ["The learned potential PET-OMat, first guess at the structure, which DFT may not use (16 atoms): 20 s on 4 vCPUs (AMD EPYC).", "The learned potential PET-OMat, screening and relaxations of candidate slabs, 3 runs (at most 96 atoms): from 1.7 min (1 face) to 8.5 min (12 faces) on 16 vCPUs (AMD EPYC), summing to 15 min.", "r²SCAN relaxation in a fixed cell, 4 runs (spin-polarised, cell with vacuum): from 2.3 min (32 atoms, 49 k-points, 6 steps) to 22 min (96 atoms, 21 k-points, 16 steps) on 16 vCPUs (AMD EPYC), summing to 57 min.", "r²SCAN single point, 7 runs (spin-polarised): from 51 s (16 atoms, 11×11×11 k-mesh) to 12 min (64 atoms, 66 k-points, cell with vacuum) on 16 vCPUs (AMD EPYC), summing to 45 min.", "r²SCAN single point with band energies (96 atoms, 55 k-points, bands at 18 k-points, spin-polarised, cell with vacuum): 11 min on 16 vCPUs (AMD EPYC).", "Together these used 34 vCPU-hours.", "These runs were for 4 cuts of its faces together."]}}